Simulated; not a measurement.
{"formula": "K4HgBi2", "space_group": "R-3m", "property": "refractive index and optical absorption", "method": {"name": "r²SCAN with spin–orbit coupling, by independent particles, with the shift that would give HSE06's gap without the coupling, and without excitons, local fields or phonons", "program": "dft", "known_error": "In our tests it missed 15 measured gaps of compounds of Tl, Pb or Bi by 0.4 eV on average, mostly too low, and eight refractive indices were 4% too high."}, "notes": ["Each transition is smeared by 0.1 eV, which limits how well an onset is placed.", "The remaining notes are on the crystal's structure and ground state.", "The ground state's two gaps alone don't show whether spin–orbit coupling has inverted the bands.", "Without spin–orbit coupling, the gap in r²SCAN+rVV10 of a compound of Pb, Bi or Po can be far wider than the real one, as it is in PbTe and Bi₂Te₃.", "With spin–orbit coupling a gap in r²SCAN+rVV10 is usually too narrow, unless the bands are inverted, so it needn't be nearer the real one than the gap without."], "caution": "Some of these results are doubtful; see the notes after them.", "values": {"refractive_index_at_long_wavelengths": 2.64, "electronic_permittivity": 6.97, "refractive_index_at_589_nm": 3.13, "refractive_index_at_589_nm_by_polarisation": {"across c": 2.45, "along c": 4.17}, "birefringence_at_long_wavelengths": 0.913, "birefringence_at_589_nm": 1.718, "abbe_number": null, "onset_of_direct_absorption_at_1_per_μm_eV": 1.11, "onset_above_band_gap_eV": 0.54, "onset_of_direct_absorption_at_10_per_μm_eV": 1.58, "direct_absorption_at_589_nm_per_μm": 12, "efficiency_of_an_ideal_solar_cell_0.5_μm_thick_by_direct_absorption_percent": 12.6}, "structure": {"cell": {"a": 6.038, "c": 30.16}, "sites": [["K", "6c", 0, 0, 0.2081], ["K", "6c", 0, 0, 0.3833], ["Hg", "3a", 0, 0, 0], ["Bi", "6c", 0, 0, 0.0907]], "relaxed_in": "r²SCAN+rVV10", "starting_structure": "a calculated one from the Open Quantum Materials Database"}, "ground_state": {"method": "r²SCAN+rVV10", "program": "dft", "energy_above_hull_meV_per_atom": 14, "magnetic_order": "none"}, "notes_on_the_results": {"notes": ["Every transition is moved up by 0.16 eV, which without the coupling would make the least direct gap 0.99 eV, as in HSE06. The coupling narrows r²SCAN's least direct gap by 0.43 eV, to 0.40 eV, which the shift makes 0.56 eV. It narrows r²SCAN's band gap by 0.40 eV, and the same change turns the 0.96 eV in HSE06 into 0.56 eV.", "Direct absorption that is under 1 per μm, but can still matter in a thick piece, begins at the least direct gap of 0.56 eV.", "Some polarisation reaches 1 per μm at 1.09 eV, and at 1.21 eV all of them do, a spread of 0.13 eV. By axis, it is first reached at 1.09 eV across c and 1.21 eV along c.", "Up to 8 eV, the mean ε₂, smoothed by 0.1 eV, has peaks of 10 at 2.6 eV and 3.3 at 5.8 eV.", "Light of 589 nm lies above the direct gap, so the index there is the real part of a complex one, which we haven't tested and which can change fast with the wavelength. The mean index rises by 0.1367 from 656 to 486 nm, for an Abbe number of 15.6, which doesn't count, since the crystal absorbs at or near those wavelengths.", "Sunlight (AM1.5G) offers 64.2 mA/cm² above the band gap of 0.56 eV, of which a film 500 nm thick on a mirror, with no reflection at its front, absorbs 47.5. With only the radiative loss of a perfect absorber with that gap, a film's efficiency would be 12.6%.", "Without the coupling, by the same functional and shift, absorption would reach 1 per μm at 1.47 eV, which is 0.51 eV above its band gap of 0.96 eV; the spread between polarisations would be 0.21 eV; at 589 nm the absorption would be 14 per μm and the index 3.96; a film's efficiency would be 20.4%.", "The remaining notes are on the crystal's structure and ground state.", "The crystal lies 14 meV per atom above another structure of this formula, one built by analogy with a form of K₄ZnBi₂, in space group C222_1."]}, "run_times": {"this_property": ["r²SCAN single point, 2 runs (7 atoms): 8 s (108 k-points) and 15 s (32 k-points) on 4 vCPUs (Intel Xeon).", "r²SCAN single point with band energies, 2 runs (7 atoms, 75 k-points): 27 s (bands at 22 k-points) and 36 s (bands at 48 k-points) on 4 vCPUs (Intel Xeon).", "HSE06 single point with band energies (7 atoms, 49 k-points, bands at 4 k-points): 31 s on 16 vCPUs (Intel Xeon).", "r²SCAN+SOC single point with band energies (7 atoms, 49 k-points, with a search for the band edges over many further k-points): 14 s on 16 vCPUs (Intel Xeon).", "r²SCAN+SOC ground state and band symmetries (7 atoms, 4×4×4 k-mesh): 41 s on 16 vCPUs (Intel Xeon).", "r²SCAN+SOC single point with independent-particle optics (7 atoms, 108 k-points, 2,916-point k-mesh for the optics, 192 bands): 5.4 min on 16 vCPUs (Intel Xeon).", "r²SCAN single point with independent-particle optics (7 atoms, 108 k-points, 2,916-point k-mesh for the optics, 96 bands): 72 s on 16 vCPUs (Intel Xeon).", "r²SCAN single point with independent-particle optics (7 atoms, 108 k-points, 96 bands, k·p interpolation between the k-points): 95 s on 4 vCPUs (Intel Xeon).", "Together these used 2.3 vCPU-hours."]}}